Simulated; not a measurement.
{"formula": "CdS", "space_group": "P4_2/mnm", "property": "orbital make-up of the electronic states", "method": {"name": "r²SCAN+rVV10, with Löwdin's projections of the states", "program": "our DFT code", "known_error": "In our tests on 61 crystals, our DFT code and VASP agreed within 0.05 eV on a centre and 1 point on a share nine times in ten, but another choice of orbitals often changes a share by 10 to 60% of itself, and typically moves a centre by 0.1 eV, or by 0.3 for an early metal's d and 0.7 for a metal's p."}, "notes": ["Our DFT code projects the states on free atoms' orbitals, made orthogonal by Löwdin's method, and our own script averages over energy, so counts and shares are approximate.", "A shell's centre is the mean energy of the middle 80% of its filled states, over all its element's atoms, and its marks are the means around their 10% and 90% points. Its count includes its share of the bonds, so a formally empty shell has one too.", "In our tests against measurement (in arXiv:1505.05245 and arXiv:2007.11150), r²SCAN put the d states of Zn and Cd 1.6 to 3.2 eV too high.", "Energies are from the valence-band top, and states are counted down to −17 eV. A shell may have gaps between its marks, so its centre is a mean and needn't be a level. Weight in a distant band can pull a mark far out, and the centre too.", "The shares of the highest filled and the lowest empty state are means over any states that are degenerate with them. Those within 0.3 eV can differ, since a flatter band nearby can outweigh that state.", "The remaining notes are on the crystal's structure and ground state.", "The gap in r²SCAN+rVV10 is typically 20 to 30% too narrow, by our tests."], "caution": "Some of these results are doubtful; see the notes after them.", "structure": {"cell": {"a": 7.077, "c": 4.196}, "sites": [["Cd", "4f", 0.1783, 0.1783, 0], ["S", "4g", 0.1852, 0.8148, 0]], "relaxed_in": "r²SCAN+rVV10", "starting_structure": "a calculated one from the Alexandria database"}, "values": {"filled_shells": {"Cd 4d": {"electrons_per_atom": 10.0, "centre_eV": -7.49, "lower_mark_eV": -7.8, "upper_mark_eV": -6.8}, "S 3p": {"electrons_per_atom": 5.2, "centre_eV": -1.9, "lower_mark_eV": -4.8, "upper_mark_eV": -0.6}}, "shares_within_0.3_eV_of_the_valence_band_top_percent": {"S 3p": 91, "Cd 4d": 7, "the rest": 2}, "shares_within_0.3_eV_of_the_conduction_band_bottom_percent": {"S 3p": 8, "the rest": 92}, "shares_of_the_highest_filled_state_percent": {"S 3p": 91, "Cd 4d": 8, "the rest": 1}, "shares_of_the_lowest_empty_state_percent": {"the rest": 100}}, "ground_state": {"method": "r²SCAN+rVV10", "program": "our DFT code", "energy_above_hull_meV_per_atom": 47, "magnetic_order": "none"}, "notes_on_the_results": {"notes": ["At the conduction-band bottom the band is so light that few k-points lie near it, so the shares within 0.3 eV of it may be off by 10 points.", "The rest of the states lies in shells that aren't named, such as most elements' outer s, or in no orbital, as between the atoms. At the conduction-band bottom it is so large that the named shells are a poor description. Most metals' empty p shells aren't projected on, so their neighbours' counts and shares take in part of that weight.", "The remaining notes are on the crystal's structure and ground state.", "The crystal lies 47 meV per atom above another structure of this formula, a measured one (COD 1011054) in space group P6_3mc."]}, "run_times": {"this_property": ["Our DFT code, r²SCAN+rVV10 single point with density of states (8 atoms, 96 k-points, 832-point k-mesh for the density of states): 14 s on 16 vCPUs (AMD EPYC)."]}}